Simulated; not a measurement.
{"formula": "MgZnO2", "space_group": "I-42d", "property": "large polarons", "method": {"name": "r²SCAN, by Fröhlich's model and Feynman's solution of it, from the band masses, the Born charges and the vibrations at Γ", "program": "dft", "known_error": "In our tests on six simple semiconductors and halides, the electrons' coupling lay within 20% of the value that follows from measurements in five (listed by Devreese, arXiv:cond-mat/0004497) and was half of it in CuCl (whose measured phonon we took from memory), and holes, edges of d or f bands and compounds of Pb, Bi or Po weren't tested."}, "notes": ["Masses are in electron masses, at the polar phonons' energy from each band edge, and α is the Fröhlich coupling. The model leaves out short-range forces, which can trap a carrier whatever its α.", "The remaining notes are on the crystal's structure and ground state.", "The gap in r²SCAN is typically 20 to 30% too narrow, by our tests."], "caution": "The crystal's structure or ground state is in some doubt; see the notes after the results.", "values": {"electron_frohlich_coupling": 1.1, "electron_polaron_binding_meV": 86, "electron_polaron_mass_m_e": 0.39, "hole_frohlich_coupling": 3.54, "hole_polaron_binding_meV": 286, "hole_polaron_mass_m_e": null, "mean_longitudinal_polar_phonon_meV": 77}, "structure": {"cell": {"a": 4.541, "c": 9.161}, "sites": [["Mg", "4a", 0, 0, 0], ["Zn", "4b", 0, 0, 0.5], ["O", "8d", 0.2472, 0.25, 0.125]], "relaxed_in": "r²SCAN", "starting_structure": "a calculated one from the Alexandria database"}, "ground_state": {"method": "r²SCAN", "program": "dft", "energy_above_hull_meV_per_atom": 69, "magnetic_order": "none"}, "notes_on_the_results": {"notes": ["ε∞ is 3.43 and ε₀ is 6.97, and 1/ε∞ − 1/ε₀, as a mean over directions, is 0.149. The longitudinal polar modes that screen most lie between 65 and 82 meV.", "Electrons, at Γ: the conductivity mass is 0.32, and α uses ⟨√m⟩² = 0.31. Summed over the polar modes, α is 1.10, and with a mean phonon of 77 meV the length √(ħ/2mω) is 12.7 Å. The polaron is bound by 86.0 meV, and its mass is 0.39.", "Holes, at Γ: the conductivity mass is 3.2, and α uses ⟨√m⟩² = 3.2. Summed over the polar modes, α is 3.54, and with a mean phonon of 77 meV the length √(ħ/2mω) is 3.9 Å. The polaron is bound by 286 meV, and its mass is 7.1. By direction and band, the masses run from about 0.76 to 6.3 or more, so one mass stands for them only roughly. So heavy a carrier, with so short a length, may really be a small polaron, which this model doesn't describe. The band is no ellipsoid, and by a rough estimate its warping could change the polaron's mass by over a fifth. So the polaron's mass counts as no value. By another interpolation of the bands, summed over the whole zone with any other valleys, the conductivity mass is about 2.9 instead.", "Each band within 0.12 eV of an edge is calculated out to 0.4 Å⁻¹ from it, and interpolated smoothly between the calculated directions. The conductivity mass is from the carriers' mean squared speed in those bands, by Boltzmann's weights. Their kT is set to two fifths of the phonons' energy, so that a parabolic band's current would be carried at that energy.", "For the coupling and the range of masses, a band is taken as a parabola in each direction, which understates α and the polaron's mass where it flattens further out. Where it doesn't reach the phonons' energy, the parabola is fitted where it comes nearest to that, and is rough. In the coupling, a split-off band counts by its Boltzmann factor at 300 K, or is left out if it's over 0.04 eV away and flat in some direction. A polaron's mass is the conductivity mass times the factor that Feynman's whole solution gives for the ellipsoid that best fits its band.", "The remaining notes are on the crystal's structure and ground state.", "Another structure of this formula, one from the Materials Project in space group R-3m, lies 19 meV per atom below the crystal."]}, "run_times": {"this_property": ["r²SCAN DFPT Γ-point phonons, permittivity and Born charges with their ground state (8 atoms, 147 k-points, further k-points of its own for the field's response): 16 s on 16 vCPUs (AMD EPYC).", "r²SCAN single point with band energies (8 atoms, 5×5×5 k-mesh, bands at 49 k-points): 10 s on 4 vCPUs (AMD EPYC).", "Together these used 4.9 vCPU-minutes."]}}